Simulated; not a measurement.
{"what": "The passage of one Ga atom through monolayer 1H-MoSe₂ with one Mo vacancy.", "series": ["Metals through monolayer 1H-MoSe₂ with one Mo vacancy (the metal changes)", "Ga through openings in monolayer 1H-MoSe₂ (the opening changes)", "Ga through sheets with one metal vacancy (the sheet changes)"], "method": "Plane-wave PAW DFT in our DFT code, with a smooth cutoff about 450 eV, Gaussian smearing of 0.01 eV, a dipole correction and a search for lower electronic states at each minimum and top. Structures, and every value that names no other method, are from r²SCAN+rVV10 on Γ alone, at its own lattice constant. The values of HSE06+rVV10, rev-vdW-DF2, RPBE are single points at those structures, and not their own minima or saddles. HSE06's rVV10 has our DFT code's own fitted damping. RPBE has no dispersion. Each value under energies includes the change that r²SCAN+rVV10 gave on a Γ-centred 3×3 k-mesh. The periodic cell is neutral, with one guest, and the sheet free-standing, with no substrate, metal film or field. Energies are static, with no zero-point or thermal terms, and with collinear spin and no spin–orbit coupling.", "search": "The learned potential PET-MAD-S 1.6 proposed the structures: it dropped the atom on up to ten spots of each face (or of one, where they're alike) and put it at 16 random places in the sheet, all within 2.5 Å of the defect's middle. The minima and tops given here were then relaxed in r²SCAN+rVV10, with every atom free and the cell fixed, the tops by a climbing elastic band. The atom was also dropped into the widest channel in r²SCAN+rVV10 itself. The path is the lowest over all those hops, which may be joined through copies by symmetry. Hops that looked far lower than the highest weren't climbed. No path was tried on which the atom stays behind in place of one of the sheet's, so a lower route may exist.", "lab_check": "The barriers are unchecked, as we found no measured one for a metal's passage through a known opening. Against related measurements, mostly on supported sheets or bulk crystals, r²SCAN+rVV10 missed two of our marks. Taking a top under the free atom's energy plus 0.3 eV as passable, it gave 4 of 5 reported outcomes (3 of them inferred with DFT's help), but not the only one that was blocked, Au at bilayer silica. For K on graphene it gave a binding 46% (0.46 eV) stronger, and a height just over 7% lower, than those on graphite, against marks of 25% and 7%. It met our marks on 6 bond lengths in graphene's holes (1.2% off on average; 4 are EXAFS fits of N-doped carbon powders) and on adatoms' sites and magnetism (5 of 6 right, but not Co's site).", "known_errors": "The search can miss a lower path or minimum. A second one, with other random starts and twice the effort, moved 5 of 58 random cases' barriers by over 0.1 eV: one down by 0.4 eV (53%), and four up by 8 to 14%. Another learned potential led DFT to a barrier over 0.1 eV lower in 2 of 27 (by 4 to 5%), and to such a deeper minimum in 1 of 28 (by 7% of its binding). Cells about twice as large moved 10 barriers by 0.05 eV on average (1.5% of their mean, but 45% of the smallest), and their binding energies by up to 7%, though the cases that depend most on the k-mesh weren't among them. In 4 cases VASP, on the same structures, differed by up to 0.02 eV in the barrier (at most 8%) and up to 0.13 eV in the binding energy (29% of that one).", "definitions": "A minimum counts if the guest has pulled none of the sheet's atoms from its place and lies within 3.3 Å of the defect's axis, or else only where no other was found. A landing is the lowest such one that an atom dropped from that side relaxed into, which can lie within the sheet, or at which the proposed paths stopped at over 2.2 Å from the middle on that side, if the way from there has the same top. A barrier is the path's top over that landing, so it leaves out the energy to get away again afterwards. The binding energy is the free atom's and the empty sheet's, less that of the deepest minimum that counts, which needn't lie on the path. A height is over the sheet's middle plane, as that lies about the atom. The solid metal is α-Ga.", "empty_sheet": {"cell": "Mo26Se54", "unstrained_lattice_constant_A": 3.304, "faces_are_alike": true, "widest_straight_channel_radius_to_the_nuclei_A": 1.9, "cell_moment_muB": {"r²SCAN+rVV10": 4.0, "HSE06+rVV10": 4.0, "rev-vdW-DF2": 4.0, "RPBE": 4.0}, "highest_filled_and_lowest_empty_level_from_the_upper_vacuum_eV": {"r²SCAN+rVV10": [-5.33, -4.96], "HSE06+rVV10": [-5.62, -4.79]}, "about": "This is the lowest form that was found from starts near the plain cut. One whose atoms have hopped to other sites could be lower.", "largest_move_as_the_opening_relaxed_A": 0.11}, "free_atom_moment_muB": {"r²SCAN+rVV10": 1.0, "HSE06+rVV10": 1.0, "rev-vdW-DF2": 1.0, "RPBE": 1.0}, "outcome": "From above the atom relaxes as far as it does from below, so no barrier was found on the way in. What holds it back is the depth of its minimum. In r²SCAN+rVV10 the opening holds the atom 4.0 eV more tightly than the perfect sheet does, so getting away costs more than passing.", "energies": {"barrier_from_above_eV": {"r²SCAN+rVV10": 0.0}, "binding_energy_eV": {"r²SCAN+rVV10": 5.25, "HSE06+rVV10": 5.74, "rev-vdW-DF2": 4.49, "RPBE": 3.93}, "deepest_minimum_over_the_solid_metal_eV": {"r²SCAN+rVV10": -2.22}, "deepest_minimum_over_an_adatom_on_the_perfect_sheet_eV": {"r²SCAN+rVV10": -4.01, "HSE06+rVV10": -4.39, "rev-vdW-DF2": -3.37, "RPBE": -3.35}}, "agreement": {"binding_energy": "The 4 functionals span 1.81 eV (34% of r²SCAN+rVV10's value), and agree on the sign."}, "landing_from_above": {"height_A": -0.0, "nearest_neighbours_A": {"Se": [2.58, 2.58, 2.58, 2.58, 2.58, 2.59]}, "guest_hirshfeld_moment_muB": 0.07, "guest_bader_charge_e": 1.08, "largest_move_of_a_sheet_atom_A": 0.19, "cell_moment_muB": {"r²SCAN+rVV10": 3.0, "HSE06+rVV10": 3.0, "rev-vdW-DF2": 3.0, "RPBE": 3.0}, "highest_filled_and_lowest_empty_level_from_the_upper_vacuum_eV": {"r²SCAN+rVV10": [-5.44, -4.88], "HSE06+rVV10": [-5.71, -4.65]}}, "structures": {"about": "Cartesian positions in Å, from r²SCAN+rVV10, of the guest and of 24 of the sheet's atoms about its way.", "cell": [[14.866, 8.583, 0.0], [-14.866, 8.583, 0.0], [0.0, 0.0, 17.0]], "empty": ["Mo 3.31 0.01 0.00", "Se 4.94 -0.96 1.66", "Se 4.94 -0.96 -1.66", "Se -3.25 1.88 1.64", "Se -3.25 1.88 -1.64", "Se 1.57 -0.91 1.59", "Se 1.57 -0.91 -1.59", "Mo -1.61 2.92 0.00", "Se 0.03 1.91 1.59", "Se 0.03 1.91 -1.59", "Mo 1.69 2.92 0.00", "Se 3.31 1.91 1.66", "Se 3.31 1.91 -1.66", "Mo -1.68 -2.93 0.00", "Se 0.00 -3.82 1.66", "Se 0.00 -3.82 -1.66", "Mo 1.65 -2.88 0.00", "Se 3.30 -3.80 1.66", "Se 3.30 -3.80 -1.66", "Se -4.98 -0.98 1.67", "Se -4.98 -0.98 -1.67", "Mo -3.33 -0.07 0.00", "Se -1.64 -0.98 1.59", "Se -1.64 -0.98 -1.59"], "landing_from_above": ["Ga 0.00 0.00 0.00", "Mo 3.42 -0.03 0.00", "Se 5.01 -0.98 1.68", "Se 5.01 -0.98 -1.68", "Se -3.29 1.90 1.64", "Se -3.29 1.90 -1.64", "Se 1.73 -1.00 1.64", "Se 1.73 -1.00 -1.64", "Mo -1.68 2.97 0.00", "Se 0.00 2.00 1.64", "Se 0.00 2.00 -1.64", "Mo 1.68 2.97 0.00", "Se 3.29 1.90 1.64", "Se 3.29 1.90 -1.64", "Mo -1.74 -2.94 0.00", "Se 0.00 -3.80 1.64", "Se 0.00 -3.80 -1.64", "Mo 1.74 -2.94 0.00", "Se 3.35 -3.85 1.68", "Se 3.35 -3.85 -1.68", "Se -5.01 -0.98 1.68", "Se -5.01 -0.97 -1.68", "Mo -3.42 -0.03 0.00", "Se -1.73 -1.00 1.64", "Se -1.73 -1.00 -1.64"]}, "run_times": ["relaxation with r²SCAN+rVV10 in our DFT code (3 atoms): 7 s on 8 vCPUs (AMD EPYC).", "starting structures, relaxed by the learned potential PET-MAD-S 1.6 (80 atoms): 45 s on 4 vCPUs (AMD EPYC).", "r²SCAN+rVV10 relaxations in our DFT code, with searches for lower electronic states, 25 runs (80 to 81 atoms): 198 to 1,069 s each on 16 vCPUs (AMD EPYC, Intel Xeon).", "a search for resting places and paths, by the learned potential PET-MAD-S 1.6 (81 atoms): 200 s on 8 vCPUs (AMD EPYC).", "single points in our DFT code, with searches for lower electronic states, by r²SCAN+rVV10, rev-vdW-DF2, RPBE, 3 runs (1 to 81 atoms): 396 to 1,484 s each on 16 vCPUs (AMD EPYC, Intel Xeon).", "HSE06+rVV10 single point in our DFT code, started from r²SCAN+rVV10's, with searches for lower electronic states (81 atoms): 70 s on one H100.", "HSE06+rVV10 single point in our DFT code, started from r²SCAN+rVV10's, with searches for lower electronic states, 2 runs (1 to 80 atoms): 32 to 81 s each on one H200.", "r²SCAN+rVV10 relaxation of the solid metal in our DFT code (4 atoms): 25 s on 8 vCPUs (AMD EPYC)."]}